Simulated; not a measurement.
{"formula": "CsZn4Sb3", "space_group": "P4/mmm", "property": "relaxed structure and formation energy", "method": {"name": "r²SCAN+rVV10", "program": "dft"}, "notes": ["A learned potential took the relaxation's first steps, and DFT finished it. No distortion of lower symmetry was looked for, except any that an order of spins or orbitals brings, so the crystal may be unstable against one.", "The values with spin–orbit coupling rest on a further run, with no atom moved. All the others leave it out.", "The hull is built from a list of measured and predicted phases of these elements, in the same method. Most of those were relaxed by a learned potential and then loosely by DFT, which in a few left the potential's cell as it was.", "The states at the Fermi level are averaged over about 0.1 eV.", "A label such as Sb1 counts that element's sites, in the structure's order.", "The formation energy is relative to bcc Cs, hcp Zn and rhombohedral Sb."], "values": {"formation_energy_eV_per_atom": -0.228, "energy_above_hull_meV_per_atom": 8, "cohesive_energy_eV_per_atom": 2.21, "band_gap_eV": 0.0, "states_at_fermi_level_per_eV_per_atom": 0.13, "unenhanced_sommerfeld_coefficient_mJ_per_K2_per_mol_of_atoms": 0.31, "density_g_per_cm3": 5.79, "volume_Å3_per_atom": 27.22, "magnetic_order": "none", "formation_energy_with_spin_orbit_eV_per_atom": -0.229, "band_gap_with_spin_orbit_eV": 0.0, "states_at_fermi_level_with_spin_orbit_per_eV_per_atom": 0.08, "dimensions_of_bonding": 3, "is_polar": false, "nearest_neighbours_Å": {"Zn–Sb": 2.67, "Cs–Sb": 3.92}, "neighbours": {"Cs": "8 Sb at 3.92 Å and 4 Cs at 4.41 Å", "Zn": "4 Sb (2 at 2.67 and 2 at 2.80 Å) and 4 Zn at 3.12 Å", "Sb1": "8 Zn at 2.80 Å [cube]", "Sb2": "4 Zn at 2.67 Å and 4 Cs at 3.92 Å"}, "lowest_mixture_of_other_formulas": [{"formula": "Cs2Zn5Sb4", "space_group": "Cmcm", "share_of_atoms": 0.688, "formation_energy_eV_per_atom": -0.322, "structure_is_by_analogy": true}, {"formula": "ZnSb", "space_group": "Pbca", "share_of_atoms": 0.25, "formation_energy_eV_per_atom": -0.055, "structure_is_from": "the Materials Project"}, {"formula": "Zn", "share_of_atoms": 0.062}], "energy_above_that_mixture_meV_per_atom": 8}, "structure": {"cell": {"a": 4.41, "c": 11.195}, "sites": [["Cs", "1a", 0, 0, 0], ["Zn", "4i", 0, 0.5, 0.3464], ["Sb", "1b", 0, 0, 0.5], ["Sb", "2h", 0.5, 0.5, 0.2118]], "relaxed_in": "r²SCAN+rVV10", "before_relaxation": {"source": "a calculated one, made by putting other elements into a structure from the Materials Project or the Crystallography Open Database and relaxing it with the learned potential PET-OMat", "space_group": "P4/mmm", "cell": {"a": 4.52, "c": 11.478}, "sites": [["Cs", "1a", 0, 0, 0], ["Zn", "4i", 0, 0.5, 0.3505], ["Sb", "1b", 0, 0, 0.5], ["Sb", "2h", 0.5, 0.5, 0.219]]}}, "notes_on_the_results": {"notes": ["An estimate puts this formula's other structure higher. It rests on a stored DFT result in the DFT code's r²SCAN, shifted by a fit to the scale of the DFT code's r²SCAN+rVV10. Only the shift depends on a structure that a learned potential relaxed. The nearest is in space group P6_3/mmc, and is estimated to lie about 20 meV per atom higher.", "The relaxed crystal is itself among the listed phases, one built by analogy with a form of CsZn₄As₃.", "No lower state came from starting with parallel spins.", "It has no gap, as the valence and conduction bands overlap, by at least 0.25 eV.", "With spin–orbit coupling it has no gap, as the valence and conduction bands overlap by at least 0.17 eV. Without it there is none, as they overlap by at least 0.25 eV. The two overlaps come from different k-points, so a change in them needn't all be the coupling's."], "on_the_method": {"known_error": "On compounds with a large volume per atom in our tests, it missed measured formation enthalpies by 0.06 eV per atom and volumes by 1.7% on average. Its competing phases and elements may have used any of our builds. Put on one zero, their energies agreed within 0.13 meV per atom in nine of ten, but about one magnetic run in fifty ended in another state."}}, "run_times": {"relaxation_and_ground_state": ["r²SCAN+rVV10 single point, 5 runs (8 atoms): from 11 s (144 k-points, light settings) to 18 s (144 k-points, spin-polarised, light settings) on 4 vCPUs (Intel Xeon), summing to 78 s.", "r²SCAN+rVV10 relaxation (8 atoms, 196 k-points, 5 steps): 4 s on 16 vCPUs (AMD EPYC).", "r²SCAN+rVV10 single point with band energies, 2 runs (8 atoms, 196 k-points): 4 s (bands at 121 k-points) and 12 s (bands at 334 k-points) on 16 vCPUs.", "r²SCAN+rVV10 single point with band energies, 2 runs (8 atoms, 196 k-points): 15 s (bands at 11 k-points) and 19 s (bands at 13 k-points) on 4 vCPUs (Intel Xeon).", "r²SCAN+rVV10 single point with density of states (8 atoms, 147 k-points, 1,176-point k-mesh for the density of states): 8 s on 16 vCPUs (Intel Xeon).", "r²SCAN+rVV10+SOC single point with density of states (8 atoms, 147 k-points, 1,176-point k-mesh for the density of states): 24 s on 16 vCPUs (Intel Xeon).", "r²SCAN+rVV10+SOC single point with band energies (8 atoms, 147 k-points, bands at 12 k-points): 5 s on 16 vCPUs (AMD EPYC).", "Together these used 23 vCPU-minutes."]}}